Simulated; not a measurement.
{"formula": "TaRhSn", "space_group": "F-43m", "property": "Mössbauer parameters", "of": {"nucleus": "119Sn"}, "method": {"name": "r²SCAN", "program": "dft", "known_error": "In our tests its isomer shifts missed 27 measured ones by 0.12 mm/s on average, and its splittings were typically a quarter off, and too large for tin(II)."}, "notes": ["The parameters are for atoms at rest.", "The isomer shift is against CaSnO₃ or SnO₂, from the density at the nucleus by a straight line that is fitted to measured shifts. How well it ranks similar crystals hasn't been tested.", "The values leave out spin–orbit coupling.", "The remaining notes are on the crystal's structure and ground state.", "In an intermetallic compound, boride, carbide or silicide of a transition metal, the gap in r²SCAN can be too wide as well as too narrow.", "With spin–orbit coupling a gap in r²SCAN is usually too narrow, so it needn't be nearer the real one than the gap without."], "values": {"sites": {"Sn": {"isomer_shift_mm_per_s": 1.39, "quadrupole_splitting_mm_per_s": 0}}}, "structure": {"cell": {"a": 6.155}, "sites": [["Ta", "4a", 0, 0, 0], ["Rh", "4c", 0.25, 0.25, 0.25], ["Sn", "4b", 0.5, 0.5, 0.5]], "relaxed_in": "r²SCAN", "starting_structure": "a calculated one from the Materials Project"}, "ground_state": {"method": "r²SCAN", "program": "dft", "energy_above_hull_meV_per_atom": 0, "magnetic_order": "none"}, "notes_on_the_results": {"notes": ["By Löwdin's projections, Sn's valence shell holds 1.32 s and 3.08 p electrons. These counts move charge from anions to cations, so they compare only between sites with like neighbours, and to about 0.03 electron. In a few test crystals an s electron was worth about +3.6 mm/s of shift, and a p electron −0.4."]}, "run_times": {"this_property": ["r²SCAN single point with electric field gradients (3 atoms, 9×9×9 k-mesh): 3 s on 4 vCPUs (AMD EPYC).", "r²SCAN single point (3 atoms, 9×9×9 k-mesh): 2 s on 4 vCPUs (AMD EPYC).", "Together these used 20 vCPU-seconds."]}}